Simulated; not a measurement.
{"formula": "BaZnS2", "space_group": "Pnma", "property": "relaxed structure and formation energy", "method": {"name": "r²SCAN+rVV10", "program": "dft"}, "notes": ["A learned potential took the relaxation's first steps, and DFT finished it. No distortion of lower symmetry was looked for, except any that an order of spins or orbitals brings, so the crystal may be unstable against one.", "The hull is built from a list of measured and predicted phases of these elements, in the same method. Most of those were relaxed by a learned potential and then loosely by DFT, which in a few left the potential's cell as it was.", "A label such as S1 counts that element's sites, in the structure's order.", "The formation energy is relative to bcc Ba, hcp Zn and orthorhombic S₈.", "The gap in r²SCAN+rVV10 is typically 20 to 30% too narrow, by our tests."], "structure": {"cell": {"a": 6.902, "b": 4.039, "c": 14.759}, "sites": [["Ba", "4c", 0.0511, 0.25, 0.1559], ["Zn", "4c", 0.3909, 0.25, 0.9362], ["S", "4c", 0.2206, 0.25, 0.5179], ["S", "4c", 0.2723, 0.25, 0.7955]], "relaxed_in": "r²SCAN+rVV10", "before_relaxation": {"source": "a calculated one from the Alexandria database", "space_group": "Pnma", "cell": {"a": 7.036, "b": 4.1, "c": 14.88}, "sites": [["Ba", "4c", 0.0532, 0.25, 0.1572], ["Zn", "4c", 0.39, 0.25, 0.9359], ["S", "4c", 0.2171, 0.25, 0.519], ["S", "4c", 0.2663, 0.25, 0.7954]]}}, "values": {"formation_energy_eV_per_atom": -1.665, "energy_above_hull_meV_per_atom": 64, "cohesive_energy_eV_per_atom": 4.18, "band_gap_eV": 2.57, "gap_is_direct": true, "least_direct_gap_eV": 2.57, "density_g_per_cm3": 4.31, "volume_Å3_per_atom": 25.72, "magnetic_order": "none", "dimensions_of_bonding": 3, "is_polar": false, "nearest_neighbours_Å": {"Zn–S": 2.23, "Ba–S": 3.09}, "neighbours": {"Ba": "7 S at 3.09 to 3.43 Å", "Zn": "4 S (1 at 2.23, 1 at 2.37 and 2 at 2.47 Å) [ZnS₄ tetrahedron, uneven bonds, angles 99 to 128°]", "S1": "3 Zn (1 at 2.37 and 2 at 2.47 Å) and 3 Ba (2 at 3.27 and 1 at 3.43 Å)", "S2": "1 Zn at 2.23 Å and 4 Ba (2 at 3.09 and 2 at 3.13 Å)"}, "shortest_distances_of_other_pairs_Å": {"Zn–Zn": 3.15, "Ba–Zn": 3.9}, "lowest_mixture_of_other_formulas": [{"formula": "Ba2ZnS3", "space_group": "Pnma", "share_of_atoms": 0.75, "formation_energy_eV_per_atom": -1.981, "structure_is_from": "the Materials Project"}, {"formula": "ZnS", "space_group": "F-43m", "share_of_atoms": 0.25, "formation_energy_eV_per_atom": -0.973, "structure_is_from": "the Materials Project"}], "energy_above_that_mixture_meV_per_atom": 64}, "notes_on_the_results": {"notes": ["Through its 7 S, Ba shares faces with 2 Ba, edges with 4 Ba and 3 Zn, and corners with 4 Ba and 7 Zn. Through its 4 S, Zn shares edges with 3 Ba and 2 Zn, and corners with 7 Ba and 2 Zn (Zn–S–Zn 109°).", "Another structure of this formula, one from OQMD in space group Pnma too but with its atoms arranged differently, lies 37 meV per atom below the crystal. That structure has a formation energy of −1.702 eV per atom and 24.4 Å³ per atom, and is listed with 16 atoms in its primitive cell. On its own mesh of k-points, that structure's gap is 2.2 eV in r²SCAN+rVV10.", "No moments survive from a start with parallel spins.", "The band gap is direct, at Γ."], "on_the_method": {"known_error": "On compounds with a large volume per atom in our tests, it missed measured formation enthalpies by 0.06 eV per atom and volumes by 1.7% on average. Its competing phases and elements may have used any of our builds. Put on one zero, their energies agreed within 0.13 meV per atom in nine of ten, but about one magnetic run in fifty ended in another state."}}, "run_times": {"relaxation_and_ground_state": ["The learned potential PET-MAD, first guess at the structure, which DFT may not use (16 atoms): 13 s on 4 vCPUs (AMD EPYC).", "r²SCAN+rVV10 single point (16 atoms, 24 k-points, spin-polarised): 10 s on 4 vCPUs (AMD EPYC).", "r²SCAN+rVV10 single point (16 atoms, 96 k-points): 8 s on 16 vCPUs (AMD EPYC).", "r²SCAN+rVV10 relaxation (16 atoms, 24 k-points, 7 steps): 11 s on 16 vCPUs (AMD EPYC).", "r²SCAN+rVV10 single point with band energies (16 atoms, 24 k-points, bands at 48 k-points): 10 s on 16 vCPUs (AMD EPYC).", "r²SCAN+rVV10 single point with band energies, 2 runs (16 atoms, 24 k-points): 15 s (bands at 11 k-points) and 15 s (bands at 14 k-points) on 4 vCPUs (AMD EPYC).", "Together these used 11 vCPU-minutes."]}}